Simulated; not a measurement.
{"formula": "Nd2TeO6", "space_group": "P2_12_12_1", "property": "relaxed structure and formation energy", "method": {"name": "r²SCAN", "program": "our DFT code", "known_error": "On compounds of trivalent lanthanides with 4f in the core in our tests, it missed measured volumes by 1.5% and five formation enthalpies by 0.1 eV per atom on average. Its competing phases and elements may have used one too. Put on one zero, their energies agreed within 0.13 meV per atom in nine of ten, but about one magnetic run in fifty ended in another state."}, "notes": ["A learned potential took the relaxation's first steps, and DFT finished it. No distortion of lower symmetry was looked for, except any that an order of spins or orbitals brings, so the crystal may be unstable against one.", "The values with spin–orbit coupling rest on a further run, with no atom moved. All the others leave it out. In our tests on six compounds, our DFT code and VASP differed by 0.01 eV per atom on average in the coupling's effect on the formation energy.", "The hull is built from a list of measured and predicted phases of these elements, in the same method. Most of those were relaxed by a learned potential and then loosely by DFT, which in a few left the potential's cell as it was.", "A label such as Nd1 counts that element's sites, in the structure's order.", "The formation energy is relative to double hcp Nd, trigonal Te and O₂ molecules.", "Nd is calculated as trivalent, with its 4f electrons held in the core, so their moment and levels are left out. Its PAW file is pslibrary's, regenerated with an added f projector that was set by agreement with VASP.", "Holding 4f in the core leaves false steps in formation energy from one lanthanide to the next. In our tests against measurement, and relative to La₂O₃, the sesquioxides in plain r²SCAN are bound too weakly by 0.4 eV for each Pr, 0.25 for Nd and 0.1 for Sm, and too strongly by up to 0.1 for Tb to Er and 0.2 for Tm. Gd's and Lu's, with 4f in the valence, are 0.15 and 0.2 too weak on that scale. The steps are smaller in alloys. The energy above the hull mostly cancels these steps. A frozen 4f shell overstates the lanthanides' contraction. In our r²SCAN tests against measured cells, insulators' volumes were typically 2% too large with Pr or Nd and 1 to 2% too small with Dy to Tm, against 0.5% too large with Y, La or Lu.", "The gap in r²SCAN is usually too narrow, but the 4f levels that are left out, above all Pr's and Tb's, can really lie inside a wide gap, and make the real one narrower still.", "Its values with spin–orbit coupling are our DFT code's without it, plus the changes that VASP finds in r²SCAN, since our DFT code can't add it with our PAW files that hold 4f electrons in the core."], "caution": "Some of these results are doubtful; see the notes after them.", "values": {"formation_energy_eV_per_atom": -2.702, "energy_above_hull_meV_per_atom": 0, "band_gap_eV": 3.94, "gap_is_direct": false, "least_direct_gap_eV": 4.0, "density_g_per_cm3": 6.54, "volume_Å3_per_atom": 14.46, "magnetic_order_without_4f_moments": "none", "formation_energy_with_spin_orbit_eV_per_atom": -2.691, "band_gap_with_spin_orbit_eV": 3.94, "least_direct_gap_with_spin_orbit_eV": 4.0, "dimensions_of_bonding": 3, "is_polar": false, "nearest_neighbours_Å": {"Te–O": 1.9, "Nd–O": 2.34}, "neighbours": {"Nd1 and Nd2": "7 O at 2.34 to 2.68 Å [more O from 3.18 Å]", "Te": "6 O at 1.90 to 1.96 Å [TeO₆ octahedron, angles 84 to 99°]", "O1, O2, O3 and O4": "1 Te at 1.90 to 1.94 Å and 2 Nd at 2.34 to 2.54 Å", "O5 and O6": "1 Te at 1.96 Å and 3 Nd at 2.39 to 2.68 Å"}, "shortest_distances_of_other_pairs_Å": {"Nd–Nd": 3.94}, "lowest_mixture_of_other_formulas": [{"formula": "Nd6TeO12", "space_group": "R-3", "share_of_atoms": 0.704, "formation_energy_eV_per_atom": -3.214, "structure_is_by_analogy": true}, {"formula": "TeO3", "space_group": "R-3c", "share_of_atoms": 0.296, "formation_energy_eV_per_atom": -0.932, "structure_is_from": "the Materials Project"}], "energy_above_that_mixture_meV_per_atom": -164}, "measured": ["Measured at an unlisted temperature: a = 5.416 Å, b = 9.298 Å and c = 10.206 Å (Zeitschrift für Kristallographie - New Crystal Structures 219, 359, 2004; COD 8100234). The relaxed volume is 1.2% larger. In the measured cell, the relaxed fractional coordinates put every atom within 0.02 Å of its measured place.", "The measured enthalpy of formation is −2.794 eV per atom, at 298 K, from vapour pressures and drop calorimetry, taken here to be of the form with space group P2_12_12_1 (Jain et al., Journal of Thermal Analysis and Calorimetry, 2014).", "A measured enthalpy of formation is usually for about 298 K, and from the elements in their standard states. It includes zero-point motion and the heat that the compound and its elements take up from 0 K, which a calculated formation energy leaves out.", "Measured: formation enthalpy -2.794 eV per atom (at 298 K, from vapour pressures and drop calorimetry).", "Measured: formation enthalpy -2426 kJ/mol (at 298 K, from vapour pressures and drop calorimetry).", "Measured: volume 14.28 Å³/atom (293 K, diffraction)."], "structure": {"cell": {"a": 5.445, "b": 9.352, "c": 10.219}, "sites": [["Nd", "4a", 0.0263, 0.1043, 0.4594], ["Nd", "4a", 0.0333, 0.2173, 0.8627], ["Te", "4a", 0.0423, 0.4954, 0.3565], ["O", "4a", 0.0687, 0.8511, 0.0229], ["O", "4a", 0.1651, 0.946, 0.2862], ["O", "4a", 0.1795, 0.6362, 0.2429], ["O", "4a", 0.1925, 0.6378, 0.8236], ["O", "4a", 0.2199, 0.1112, 0.0661], ["O", "4a", 0.2478, 0.5857, 0.4908]], "relaxed_in": "r²SCAN", "before_relaxation": {"source": "a measured one from the Crystallography Open Database", "space_group": "P2_12_12_1", "cell": {"a": 5.416, "b": 9.298, "c": 10.206}, "sites": [["Nd", "4a", 0.0255, 0.1045, 0.458], ["Nd", "4a", 0.0312, 0.2178, 0.8612], ["Te", "4a", 0.0408, 0.4955, 0.357], ["O", "4a", 0.0723, 0.8507, 0.0232], ["O", "4a", 0.1669, 0.9462, 0.286], ["O", "4a", 0.182, 0.6361, 0.2436], ["O", "4a", 0.1944, 0.6387, 0.8245], ["O", "4a", 0.2211, 0.1116, 0.0661], ["O", "4a", 0.246, 0.5856, 0.4917]]}}, "notes_on_the_results": {"notes": ["Through its 7 O, Nd1 shares edges with 2 Nd and 3 Te, and corners with 5 Nd and 1 Te. Through its 7 O, Nd2 shares edges with 4 Nd and 2 Te, and corners with 3 Nd and 3 Te. Through its 6 O, Te shares edges with 5 Nd, and corners with 4 Nd.", "Learned potentials relaxed some other structures of this formula and put them higher, and DFT didn't calculate them, so one may still be lower. The nearest is in space group P321, and is estimated to lie about 30 meV per atom higher.", "The relaxed crystal is itself among the listed phases, one from the Materials Project, and the Materials Project or the COD lists a sample in its space group.", "No moments survive from a start with parallel spins.", "The band gap is indirect, from a point near k = (0.29, 0, 0) to Γ. The least direct gap lies at Γ. Here k is in the reciprocal axes of the conventional cell.", "In VASP's r²SCAN, the gap with spin–orbit coupling is 3.91 eV, against 3.92 eV without it."]}, "run_times": {"relaxation_and_ground_state": ["The learned potential PET-OMat, first guess at the structure, which DFT may not use (36 atoms): 12 s on 4 vCPUs (AMD EPYC).", "Our DFT code, r²SCAN single point, 2 runs (36 atoms): 22 s (24 k-points, spin-polarised) and 28 s (90 k-points) on 16 vCPUs (AMD EPYC).", "Our DFT code, r²SCAN relaxation (36 atoms, 24 k-points, 5 steps): 29 s on 16 vCPUs (AMD EPYC).", "Our DFT code, r²SCAN single point with band energies, 2 runs (36 atoms, 24 k-points): 27 s (bands at 21 k-points) and 44 s (bands at 59 k-points) on 16 vCPUs (AMD EPYC)."]}}